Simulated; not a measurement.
{"formula": "La5Ni6Al11", "space_group": "Cmmm", "property": "optical response and colour of a metal", "method": {"name": "r²SCAN", "program": "dft", "known_error": "In our tests on 21 metals, its reflectance near 633 nm missed the measured one by 4 percentage points in the median, but by 19 to 28 in copper, TiN and AuAl₂, and in an earlier test by 38 in VN."}, "notes": ["The spectrum is that of independent particles, without local fields or spin–orbit coupling. The free electrons' damping isn't calculated, but taken as 0.1 eV. The transitions between bands are smeared by 0.1 eV, and their lifetimes, which would smooth peaks and dips, are left out.", "A reflectance is a flat surface's at normal incidence, and the colour is that of its mirror reflection in daylight. They and ε are means over polarisations. The film is free-standing and has that mean ε, and the sunlight is AM1.5G. The sphere is far smaller than the wavelength, and a value for a range is a mean over photon energy.", "r²SCAN misplaces the f levels of La, so the transitions from or to them are unreliable.", "The lowest plasmon is taken as the first energy at which ε₁ rises through zero with an ε₂ under 2, or under 5 if that zero is sharp. The strongest peak of energy loss can lie far higher. Over 8 eV ε₁ often grazes zero, so the plasmon can be many eV wide, and another zero could have counted. Its energy hasn't been tested against measurement."], "values": {"unscreened_plasma_energy_of_free_electrons_eV": 2.3, "least_unscreened_plasma_energy_over_polarisations_eV": 1.51, "polarisation_of_plasmon_and_onset": "along c", "lowest_plasmon_eV": 13.85, "interband_onset_eV": null, "reflectance_percent": {"450 nm": 56, "550 nm": 57, "633 nm": 58, "650 nm": 59}, "permittivity_at_633_nm": {"ε1": -1.9, "ε2": 24}, "interband_ε2": {"0.5 eV": 49, "0.75 eV": 44, "1 eV": 40, "1.25 eV": 40, "1.5 eV": 38, "2 eV": 23, "3 eV": 15, "5 eV": 7.8}, "plasmonic_quality_−ε1/ε2_at_633_nm": 0.08, "colour_CIELAB": {"L*": 80, "a*": -1, "b*": 1, "C*": 1}, "sunlight_absorbed_by_an_opaque_piece_percent": 40, "daylight_through_a_10_nm_film_percent": 19, "width_of_hyperbolic_range_eV": 0.0, "absorption_of_a_small_sphere_in_water_um2_per_um3": {"400 to 700 nm": 14, "700 to 1350 nm": 3.7}, "mean_interband_ε2_from_800_to_2500_nm": 42}, "structure": {"cell": {"a": 13.814, "b": 14.17, "c": 4.19}, "sites": [["La", "2a", 0, 0, 0], ["La", "8q", 0.1428, 0.3249, 0.5], ["Ni", "4i", 0, 0.4102, 0], ["Ni", "8q", 0.0893, 0.1364, 0.5], ["Al", "2c", 0.5, 0, 0.5], ["Al", "4g", 0.3387, 0, 0], ["Al", "4h", 0.199, 0, 0.5], ["Al", "4i", 0, 0.2185, 0], ["Al", "8p", 0.1859, 0.1394, 0]], "relaxed_in": "r²SCAN", "starting_structure": "a guess, made by putting other elements into another crystal's structure, and relaxing or resizing it with learned potentials"}, "ground_state": {"method": "r²SCAN", "program": "dft", "energy_above_hull_meV_per_atom": 65, "magnetic_order": "none"}, "notes_on_the_results": {"notes": ["The free electrons' plasma energy is 2.30 eV (1.5 along a, 1.9 along b and 3.1 along c). The plasmon is given for light polarised along c, where the crystal conducts best. That polarisation's ε₁ first rises through zero at 0.61 eV, but with an ε₂ of 50 that is too damped to count as a plasmon. The lowest zero that is sharp, or has little loss, is the plasmon at 13.85 eV.", "For light polarised along c, the ε₂ of the transitions between bands is already over 1 at 0.3 eV, the lowest energy that is looked at, so no onset is given. A clear window, in which it stays under 1 just above the plasmon, is looked for only where the plasmon lies under 5 eV.", "At 633 nm, by axis, ε is 0.31 + 21i along a, −2.3 + 30i along b and −3.7 + 21i along c. Depending on the polarisation, it reflects 54% along a, 61% along b and 58% along c, a contrast of 7 points.", "The absorption of a small sphere of it in water has no strong, clear peak between 0.5 and 5 eV, but rises to 68 μm² per μm³ by 5 eV. The sphere's plasmon needs ε₁ near −3.5 and a small ε₂.", "From 1.95 eV to 2.39 eV, ε₁ is negative for one polarisation and positive for another, and that is the widest of several such stretches. But to count as hyperbolic it has to be larger in size than ε₂ in both, and no such range is 0.05 eV wide. Within that stretch it comes nearest at 2.12 eV, where ε is 2.0 + 21i along a, −3.7 + 28i along b and −0.75 + 19i along c."]}, "run_times": {"this_property": ["r²SCAN single point with independent-particle optics (22 atoms, 180 k-points, 90-point k-mesh for the optics, 309 bands, k·p interpolation between the k-points): 2.2 min on 16 vCPUs (Intel Xeon)."]}}